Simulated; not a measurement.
{"formula": "Ag3ScF7", "space_group": "Cm", "property": "Bader charges", "method": {"name": "r²SCAN, with Bader's analysis of the density", "program": "our DFT code", "known_error": "In our tests on over 100 crystals, our DFT code's and VASP's mean charges of an element differed by 0.01 e in the median, and by about 0.3 e at most, in perchlorates, where our DFT code's match a calculation with all the electrons."}, "notes": ["Sites are numbered by element in the order of the structure's list, and are given only where an element's atoms differ by 0.05 e or more.", "A Bader charge is not an oxidation state: in a salt it's usually smaller, and in an alloy it also counts how the atoms share the space.", "Our own script averages the atoms' charges, and gives any maximum of the density on a bond between two like atoms of a non-metal or metalloid to those atoms.", "Electrons between the atoms, as in an electride, count as an atom's unless the density has a maximum there.", "The remaining notes are on the crystal's structure and ground state.", "Without a U, r²SCAN can turn an insulating oxide or halide with moments into a metal.", "r²SCAN can give a metal moments that are too large, or that the real one lacks, and can choose the wrong order."], "caution": "The crystal's structure or ground state is in some doubt; see the notes after the results.", "values": {"mean_charges_e": {"Ag": 0.98, "Sc": 2.25, "F": -0.74}, "charges_of_unlike_sites_e": {"Ag1": 0.94, "Ag2": 1.0}, "mean_basin_volumes_Å3": {"Ag": 18.2, "Sc": 8.2, "F": 13.1}}, "structure": {"cell": {"a": 7.903, "b": 7.439, "c": 6.262, "beta": 122.88}, "sites": [["Ag", "2a", 0, 0, 0], ["Ag", "4b", 0.0077, 0.2651, 0.4814], ["Sc", "2a", 0.4548, 0, 0.9494], ["F", "2a", 0.1339, 0, 0.6947], ["F", "2a", 0.338, 0, 0.1931], ["F", "2a", 0.6752, 0, 0.8739], ["F", "4b", 0.1223, 0.3058, 0.2192], ["F", "4b", 0.3821, 0.2293, 0.7287]], "relaxed_in": "r²SCAN", "starting_structure": "a calculated one from the Alexandria database"}, "ground_state": {"method": "r²SCAN", "program": "our DFT code", "energy_above_hull_meV_per_atom": 43, "magnetic_order": "ferromagnetic", "kind_of_order_is_decided_in_this_method": false}, "notes_on_the_results": {"notes": ["The remaining notes are on the crystal's structure and ground state.", "Started from a learned potential's guess instead, DFT relaxes the crystal into another form, with space group Cm and 13.94 Å³ per atom, which is 4 meV per atom lower.", "The magnetic order is undecided, since the lowest states are too close to rank with confidence.", "The ground state's Fermi level lies about 0.1 eV below a gap of about 2.4 eV, with 1 hole between them for every 11 atoms."]}, "run_times": {"this_property": ["Our DFT code, r²SCAN single point with Bader charges (11 atoms, 600 k-points, spin-polarised): 99 s on 16 vCPUs (AMD EPYC)."]}}